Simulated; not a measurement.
{"formula": "SnF4", "space_group": "I4/mmm", "property": "point defect", "of": {"defect": "interstitial Li"}, "method": {"name": "HSE06 supercell at one k-point, with the atoms held where r²SCAN+rVV10 left them after a search in PBEsol, and corrected for its size", "program": "VASP 6.6.1, with our DFT code for the band gap and the permittivities, and pydefect 0.10.1 for the correction", "known_error": "This sort of defect wasn't checked systematically, but donors' levels deeper than 0.1 eV were 0.3 eV from measured ones on average, and anion vacancies' 0.5 eV."}, "notes": ["Charges from +1 to −1 were calculated, in a supercell of 80 atoms whose images lie 11.2 Å apart. There, at one mean-value k-point, away from Γ, VASP relaxed nine defect structures with PBEsol, and then, with r²SCAN+rVV10, the best at each charge that the defect held. A relaxation stops, often at its first step in the second functional, once it is predicted to gain under 4 meV more in the first or 8 meV in the second, and that gain is counted. One that runs out of steps may have up to 50 meV left. The size correction (after Kumagai and Oba) uses a static permittivity of 4.0 to 10.5 by axis.", "Only its likeliest places were calculated, so a lower one may have been missed. Only the nearest neighbours are listed, so longer bonds may be left out.", "The remaining notes are on the crystal's structure and ground state.", "The gap of a halide in r²SCAN+rVV10 is typically 25 to 35% too narrow, by our tests."], "caution": "Some of these results are doubtful; see the notes after them.", "structure": {"cell": {"a": 4.062, "c": 7.67}, "sites": [["Sn", "2a", 0, 0, 0], ["F", "4c", 0, 0.5, 0], ["F", "4e", 0, 0, 0.2462]], "relaxed_in": "r²SCAN+rVV10", "starting_structure": "a measured one from the Crystallography Open Database"}, "values": {"host_band_gap_eV": 5.67, "stable_charges": [1, 0], "further_charges_may_be_stable": true, "transition_levels": [{"charges": "+1/0", "above_valence_band_eV": null, "below_conduction_band_eV": null}]}, "ground_state": {"method": "r²SCAN+rVV10", "program": "our DFT code", "energy_above_hull_meV_per_atom": 0, "magnetic_order": "none"}, "notes_on_the_results": {"notes": ["VASP then ran HSE06 on two of the defect's structures and on the perfect cell, with the atoms held. Those are the states that were stable in r²SCAN or might become so, and the hybrid hasn't tested any other charge. The valence-band top is the perfect cell's highest level, moved by r²SCAN's step from its k-point to the true top, and the gap of 5.7 eV is HSE06's by our DFT code. These values leave out spin–orbit coupling, which hardly changes the ground state's gap.", "As the Fermi level rises through the gap, the defect's charge goes from +1 to 0. (+1/0) isn't settled: at a charge of 0, the study in r²SCAN, with self-interaction taken out, traps its electron, and the hybrid binds it less than that study does, and by under 0.6 eV if at all, on a structure from that study. It isn't known whether the defect can turn negative.", "Counting from the valence-band top, the study from r²SCAN+rVV10's energies, in the same gap, has (+1/0) at 4.89 eV. That study's energy at a charge of 0 isn't plain r²SCAN's, whose self-interaction tends to spread a carrier. The trapped electron's energy is taken from its orbital, as calculated in the same structure without that carrier. Not all of that study's levels are settled.", "At a charge of +1, it has 6 F at 1.91 to 2.00 Å.", "With self-interaction taken out, the study in r²SCAN traps an electron 0.78 eV from the conduction-band bottom, at a charge of 0. Methods can differ by half an eV or more on such a carrier, even on one structure.", "These further numbers aren't settled. A state at a charge of 0 isn't counted, since a carrier is bound less than in r²SCAN with its self-interaction taken out. If it is counted, then by HSE06's own states, at +1 and 0, (+1/0) lies 0.18 eV inside the conduction band.", "No starting structure put a second electron into the first one's distortion, so a state with two may lie lower than any here, which would deepen its level or add one.", "HSE06 often makes so wide a gap too narrow, by a few tenths of an eV or, in the widest, by over 2 eV, so levels may lie further from one edge or both than is given, and one just inside the true gap may be missed.", "The remaining notes are on the crystal's structure and ground state.", "Learned potentials relaxed some other structures of this formula and put them higher, and DFT didn't calculate them, so one may still be lower."]}, "run_times": {"this_property": ["Our DFT code, r²SCAN single point, 2 runs (5 atoms): 4 s (128 k-points) and 6 s (600 k-points) on 4 vCPUs (AMD EPYC).", "Our DFT code, r²SCAN single point with band energies, 3 runs (5 atoms): from 4 s (7×7×7 k-mesh, bands at 4 k-points) to 7 s (128 k-points, bands at 90 k-points) on 4 vCPUs (AMD EPYC), summing to 16 s.", "Our DFT code, HSE06 single point with band energies (5 atoms, 75 k-points, bands at 1 k-point): 8 s on 16 vCPUs (AMD EPYC).", "Our DFT code, r²SCAN DFPT Γ-point phonons, permittivity and Born charges with their ground state (5 atoms, 128 k-points, further k-points of its own for the field's response): 15 s on 4 vCPUs (AMD EPYC).", "pydefect, finite-size charge corrections, 13 runs: 2 to 3 s each on 4 vCPUs (AMD EPYC), summing to 37 s.", "Its runs, timed or not, include those on the perfect crystal, and the semilocal search for the defect's structures."]}}